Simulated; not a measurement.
{"formula": "SrIn2O4", "space_group": "Fd-3m", "property": "relaxed structure and formation energy", "method": {"name": "r²SCAN", "program": "dft", "known_error": "On oxides and halides in our tests, it missed measured formation enthalpies by 0.07 eV per atom and volumes by 1% on average. Its competing phases and elements may have used one too. Put on one zero, their energies agreed within 0.13 meV per atom in nine of ten, but about one magnetic run in fifty ended in another state."}, "notes": ["A learned potential took the relaxation's first steps, and DFT finished it. No distortion of lower symmetry was looked for, except any that an order of spins or orbitals brings, so the crystal may be unstable against one.", "The hull is built from a list of measured and predicted phases of these elements, in the same method. Most of those were relaxed by a learned potential and then loosely by DFT, which in a few left the potential's cell as it was.", "The formation energy is relative to fcc Sr (ferromagnetic in r²SCAN, unlike the real metal; the moments lower that metal by about 8 meV per Sr atom), tetragonal In and O₂ molecules.", "The gap of an oxide of Zn, Cd, In or tetravalent Sn in r²SCAN is often half the real one."], "values": {"formation_energy_eV_per_atom": -2.182, "energy_above_hull_meV_per_atom": 60, "cohesive_energy_eV_per_atom": 4.75, "band_gap_eV": 2.39, "gap_is_direct": false, "least_direct_gap_eV": 2.41, "density_g_per_cm3": 5.96, "volume_Å3_per_atom": 15.17, "magnetic_order": "none", "dimensions_of_bonding": 3, "is_polar": false, "nearest_neighbours_Å": {"In–O": 2.21, "Sr–O": 2.35}, "neighbours": {"Sr": "4 O at 2.35 Å [SrO₄ tetrahedron]", "In": "6 O at 2.21 Å [InO₆ octahedron, angles 81 to 99°]", "O": "3 In at 2.21 Å and 1 Sr at 2.35 Å"}, "shortest_distances_of_other_pairs_Å": {"In–In": 3.35, "Sr–In": 3.93}, "lowest_mixture_of_other_formulas": [{"formula": "Sr2In2O5", "space_group": "Ima2", "share_of_atoms": 0.643, "formation_energy_eV_per_atom": -2.358, "structure_is_from": "the Materials Project"}, {"formula": "In2O3", "space_group": "Ia-3", "share_of_atoms": 0.357, "formation_energy_eV_per_atom": -1.851, "structure_is_from": "the Materials Project"}], "energy_above_that_mixture_meV_per_atom": -5}, "measured": ["Measured on SrIn2O4 (orthorhombic, Pnma): band gap 3.67 eV (powder, diffuse reflectance).", "Measured on SrIn2O4 (orthorhombic, Pnma): band gap 3.8 eV (powder, UV-vis diffuse reflectance).", "Measured on SrIn2O4 (tunnel structure, Pnma): band gap 3.6 eV.", "Measured on SrIn2O4 (Pnma): volume 13.10 Å³/atom (diffraction)."], "structure": {"origin_choice": 2, "cell": {"a": 9.471}, "sites": [["Sr", "8a", 0.125, 0.125, 0.125], ["In", "16d", 0.5, 0.5, 0.5], ["O", "32e", 0.2681, 0.2681, 0.2681]], "relaxed_in": "r²SCAN", "before_relaxation": {"source": "a calculated one from the Alexandria database", "space_group": "Fd-3m", "origin_choice": 2, "cell": {"a": 9.584}, "sites": [["Sr", "8a", 0.125, 0.125, 0.125], ["In", "16d", 0.5, 0.5, 0.5], ["O", "32e", 0.2675, 0.2675, 0.2675]]}}, "notes_on_the_results": {"notes": ["Through its 4 O, Sr shares corners with 12 In. Through its 6 O, In shares edges with 6 In, and corners with 6 Sr.", "The crystal lies 60 meV per atom above another structure of this formula, a measured one (COD 2002261) in space group Pnma. That structure has a formation energy of −2.242 eV per atom and 13.3 Å³ per atom, and is listed with 28 atoms in its primitive cell. On its own mesh of k-points, that structure's gap is 2.6 eV in r²SCAN.", "The relaxed crystal is itself among the listed phases, one built by analogy with a form of CaIn₂O₄.", "No moments survive from a start with parallel spins.", "The band gap is indirect, from L to Γ. The least direct gap lies at Γ."]}, "run_times": {"relaxation_and_ground_state": ["The learned potential PET-MAD, first guess at the structure, which DFT may not use (14 atoms): 12 s on 4 vCPUs (Intel Xeon).", "r²SCAN single point, 2 runs (14 atoms): 10 s (4×4×4 k-mesh, spin-polarised) and 15 s (6×6×6 k-mesh) on 4 vCPUs (AMD EPYC).", "r²SCAN relaxation (14 atoms, 4×4×4 k-mesh, 4 steps): 9 s on 4 vCPUs (AMD EPYC).", "r²SCAN single point with band energies, 2 runs (14 atoms, 4×4×4 k-mesh): 12 s (bands at 5 k-points) and 14 s (bands at 20 k-points) on 4 vCPUs (AMD EPYC).", "Together these used 4.8 vCPU-minutes."]}}